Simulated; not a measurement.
{"material": "amorphous Al₆₄Zn₃₆ oxide", "nominal_atomic_percent": {"Al": 27.59, "O": 56.9, "Zn": 15.52}, "how_its_cells_were_made": "The learned potential PET-MAD-S 1.6 cooled 6 melts of about 101 atoms (starting temperature 2800 to 3400 K) at 62 to 75 K/ps, with its pressure corrected to DFT's, to 45% of their starting temperature, and then to 300 K in a few ps. VASP, in r²SCAN+rVV10 without spin, then relaxed each glass's atoms and volume at 0 K. Springs kept the hot anions from pairing. So fast a quench leaves more disorder than a real glass has, and the composition may really crystallise or unmix.", "cell": "Number 1 of 6. One cell's values scatter about the glass's.", "atoms_in_the_cell": {"Al": 28, "O": 58, "Zn": 16}, "structure": {"method": "A learned potential's quench, last relaxed in r²SCAN+rVV10 by our DFT code.", "cubic_cell_side_angstrom": 10.612, "positions_angstrom": {"Al": [[4.88, 6.56, 3.3], [9.98, 7.82, 5.96], [10.27, 4.26, 9.68], [8.36, 2.76, 1.86], [3.02, 10.28, 9.58], [1.25, 9.31, 4.52], [4.68, 7.82, 9.19], [0.14, 9.64, 1.58], [4.94, 9.16, 1.36], [2.34, 5.91, 10.37], [5.6, 4.26, 1.12], [8.16, 4.97, 5.72], [7.3, 7.86, 10.26], [8.22, 1.99, 9.43], [8.86, 10.29, 4.17], [4.75, 4.85, 8.99], [0.58, 5.77, 7.65], [3.12, 1.27, 4.89], [1.77, 3.97, 5.56], [3.88, 9.47, 6.67], [7.67, 2.51, 4.65], [7.92, 10.45, 1.16], [7.81, 5.79, 2.64], [0.66, 2.32, 1.3], [7.92, 5.23, 10.45], [7.49, 7.09, 7.69], [0.06, 5.89, 4.15], [9.78, 2.82, 7.06]], "O": [[0.6, 2.82, 10.22], [1.93, 5.36, 6.62], [10.3, 4.27, 7.89], [1.56, 0.58, 4.33], [6.21, 1.89, 5.46], [0.79, 7.39, 4.7], [9.52, 1.56, 8.28], [5.07, 2.59, 0.96], [10.13, 9.41, 5.05], [8.34, 1.5, 0.54], [3.93, 9.29, 8.43], [8.27, 6.53, 9.18], [4.07, 0.75, 3.5], [0.22, 7.51, 7.51], [6.9, 5.75, 6.64], [10.03, 2.7, 2.45], [3.39, 4.51, 10.07], [6.05, 4.92, 10.15], [6.12, 10.54, 1.33], [6.39, 8.05, 8.59], [2.27, 2.72, 1.86], [7.36, 4.24, 1.59], [4.41, 6.34, 8.17], [4.57, 5.12, 2.26], [8.43, 3.7, 9.54], [9.5, 6.27, 2.96], [1.46, 9.17, 2.72], [7.9, 4.3, 4.13], [7.62, 6.64, 1.02], [5.55, 8.1, 0.16], [0.91, 5.7, 9.4], [4.26, 8.07, 2.57], [4.92, 3.74, 7.63], [9.24, 10.13, 2.39], [8.21, 3.3, 6.41], [9.64, 4.98, 0.52], [6.66, 1.52, 8.83], [3.56, 1.38, 9.34], [8.28, 7.98, 6.4], [0.44, 2.84, 5.87], [2.5, 8.9, 5.75], [1.8, 6.0, 1.46], [8.23, 9.31, 10.55], [7.23, 9.74, 4.11], [0.28, 8.28, 0.49], [9.72, 5.83, 5.7], [8.99, 1.3, 4.83], [5.33, 8.96, 5.88], [1.36, 10.11, 9.06], [6.61, 6.67, 3.63], [3.52, 10.07, 0.68], [7.31, 1.94, 2.98], [4.09, 6.14, 4.82], [0.81, 0.58, 1.05], [1.32, 4.68, 4.0], [3.74, 0.59, 6.4], [3.06, 7.48, 10.18], [3.13, 2.91, 5.48]], "Zn": [[10.36, 6.57, 1.2], [2.56, 0.36, 2.26], [5.53, 1.48, 2.57], [4.96, 5.56, 6.4], [2.63, 4.56, 2.54], [0.5, 8.36, 9.2], [5.93, 0.05, 5.2], [2.54, 6.95, 5.58], [3.17, 2.71, 0.13], [2.51, 7.88, 1.55], [6.84, 8.06, 5.01], [3.78, 2.19, 7.44], [6.47, 2.58, 7.24], [0.09, 1.91, 4.2], [5.48, 1.16, 10.26], [0.41, 1.05, 9.38]]}}, "density": {"method": "The volume that VASP's r²SCAN+rVV10 gave after the learned potential's quench.", "known_error": "It was 4% from the measured density (root mean square) in 45 oxide glasses and dense films.", "g_per_cm3": 3.79}, "thermal_conductivity": {"method": "Calculated by the harmonic theory of Allen and Feldman, in r²SCAN+rVV10 without spin, by our plane-wave PAW DFT code. That relaxed the cell's atoms again at its volume, to 0.003 eV/Å, and found its force constants by perturbation theory, at 500 eV and Γ. They were interpolated to 4×4×4 wavevectors, with the long-ranged forces of the Born charges. A mode's diffusivity sums its couplings to the others by the heat flux, and we gave that sum's delta function a Gaussian's standard deviation of 1.3 meV, which is four spacings of the lower half of the modes. The modes have Bose–Einstein statistics, and the structure is frozen at every temperature. Anharmonicity, the long free paths of sound waves, any electrons' heat and a film's interfaces are left out.", "known_error": "It usually reads low, and it failed its check on films. For about 55 bulk oxide glasses at room temperature, it gave a median 0.8 of the measured value, and 0.65 to 1.1 for eight in ten. About a quarter of those were measured as diffusivities, which we multiplied by our own heat capacities. For 19 oxide and nitride films the median was 0.8 too, but that range was 0.5 to 1.6, and it predicted the changes between one laboratory's films no better than assuming none. In–Zn and In–Ga–Zn oxides read 0.45 to 0.75, and no oxide of Hf or Zr could be checked. Other temperatures are nearly unchecked, and the cold values can be much lower still, as Si₃N₄'s was at 100 K.", "at_300_k_w_per_m_k": 0.922, "along_x_y_and_z_at_300_k_w_per_m_k": [0.901, 0.905, 0.959], "by_temperature_w_per_m_k": {"100 K": 0.423, "150 K": 0.608, "200 K": 0.745, "250 K": 0.847, "300 K": 0.922, "400 K": 1.02, "500 K": 1.08, "600 K": 1.11}}, "dielectric_response": {"method": "Perturbation theory in r²SCAN+rVV10 by our DFT code, on a shifted 2×2×2 mesh, with the ions' part from the harmonic modes at Γ. One soft mode can dominate that part in a cell.", "known_error": "These weren't themselves checked against measurements. In 356 oxide cells both constants were a median 2% above those of a method in VASP, whose static constant erred by about 25% against measured oxides. That one was 1.6 to 1.8 times too high for five of nine films with much La or Zr, and only 0.4 to 0.6 of the four highest measured constants, those of Nb₂O₅, SrTa₂O₆, LaLuO₃ and a bismuth borate.", "electronic_dielectric_constant": 3.03, "static_dielectric_constant": 8.62, "mean_born_charges_e": {"Al": 2.68, "O": -1.86, "Zn": 2.05}}, "run_times": ["r²SCAN+rVV10 relaxation, perturbation theory with a field and Allen–Feldman sums in our DFT code (102 atoms): 416 s on 16 vCPUs (AMD EPYC)."]}